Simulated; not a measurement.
{"material": "amorphous SiO₂/largely crystalline HfO₂ with an oxide layer of Sr", "family": "dipole layers between amorphous silica and largely crystalline hafnia", "design": {"dopant": "Sr", "codopant": null, "share": 50}, "added_cations_1e14_per_cm2": {"Sr": 7.26}, "method": "Learned potentials made this structure. NEP89 quenched the two films, and PET-MAD relaxed them, and then, with every mass set to 25 u, melted the middle of the stack at 5000 K, held it at 3200 K for 4.5 ps, cooled it to 1400 K in 9 ps and then to 100 K, and relaxed it. r²SCAN at 500 eV (PAW, Γ point, dipole correction) then relaxed it for up to 12 steps, towards 0.12 eV/Å. Atoms tagged 0 stayed where the potentials put them, and those tagged 2 moved as one body. The undoped stacks' and crystalline oxides' values were calculated beforehand in the DFT code, with the same PAW files. A threshold shift is the vacuum step of a blank, which is the same stack with a layer of HfO₂, less this stack's.", "check_against_measurements": "This method missed its check: for six elements, differences between mean shifts were 0.32 V off, where 0.25 was allowed and predicting no change gives 0.44. That supports a large change's direction, and not its size. The other quantities are unchecked. Measured with Sr alone, in other stacks: the most negative of five caps of unknown dose (Kirsch et al., Applied Physics Letters, 2008), whose shifts were 0.25 to 0.6 V in size (Sivasubramani et al., VLSI Symposium 2007).", "limits": "There is no silicon channel, gate metal or fixed charge, and the layer was put at the interface by hand. The potentials have no explicit long-range electrostatics. PET-MAD's energies favour large dipoles more than r²SCAN's do, so it probably exaggerates differences between layers. The slab's free faces can set its gap. The melt's height is fixed by an assumed volume for each oxide, which the added thickness mostly repeats.", "note": "This is one small glass. Its step scatters from glass to glass by 0.6 to 1.2 V, depending on the layer, so only the mean of many is a prediction. A state's shares are as the DFT code divides it among the atoms, and another division would give other shares.", "zero_of_the_shifts": "The blank only adds HfO₂ to HfO₂, which should shift nothing, yet its vacuum step lies 0.26 ± 0.05 V from that of the stack with no layer, for an unknown cause. So the zero of these shifts is unsure by about that much, and those from the blank were mostly more negative than the measured ones.", "threshold_shift_of_all_cells_V": {"mean": -1.185, "standard_error": 0.085, "cells": 127, "mean_from_the_stack_with_no_layer": -0.909}, "r2SCAN": {"vacuum_step_hafnia_less_silica_eV": -0.39, "slab_gap_eV": 3.322, "highest_filled_state_shares": {"O": 0.95, "Si": 0.0, "Hf": 0.04, "Sr": 0.01}, "lowest_empty_state_shares": {"O": 0.56, "Si": 0.41, "Hf": 0.0, "Sr": 0.03}, "threshold_shift_V": -1.996, "largest_force_left_eV_per_angstrom": 0.091, "dopants": {"Sr": {"effective_coordination_number": 5.41, "oxygen_bond_angstrom": 2.538, "share_of_its_oxygens_on_Si": 0.48, "share_of_its_oxygens_on_Hf": 0.58}}, "Si_O_Si_bridges": 43, "oxygens_on_one_Si": 9, "O_O_bonds": 0}, "structure_from_the_learned_potentials": {"cell_angstrom": [10.5, 10.5, 29.0], "elements": "O Si Si Si O O O Si O O O Si Si O Si O Si Si Si O Si O O Si O O O Si Si O O O O O Si O O Si O O Si O O O O Si O O Si O O O O Si O Si O O O Si Si O O Si O O O O O O O O Hf O O Hf O O O O Hf O O Hf Hf O Hf O O O Hf O Hf O O O O O Hf O Hf O O O Hf O O Hf O O Hf Hf O O Hf O O O O Hf Hf O O O O Hf O Hf O O Hf O O O Hf O O O Hf O Hf O O Hf O O Sr Sr Sr O Sr O O O O Sr Sr Sr Sr O", "tags": "1110001111100100011011100101100111000101100000110010101100000111001000012121221112122112221111122121211122121111212222112211112222121122222211211111111111111111", "positions_angstrom": [[3.165, 4.571, 12.259], [4.343, 3.913, 11.355], [6.325, 7.462, 9.169], [1.159, 3.825, 5.958], [6.919, 7.622, 5.974], [6.469, 1.469, 6.196], [10.179, 4.263, 9.932], [9.926, 4.407, 11.544], [7.78, 0.015, 10.918], [10.032, 3.046, 12.323], [5.609, 0.773, 9.65], [8.874, 3.632, 6.284], [10.361, 4.846, 8.459], [3.352, 1.295, 13.639], [3.841, 4.795, 5.762], [1.033, 4.197, 7.545], [7.846, 0.888, 6.873], [7.179, 1.176, 9.9], [4.671, 10.013, 9.907], [4.77, 3.497, 5.363], [6.895, 5.713, 11.768], [0.57, 0.136, 10.871], [4.414, 8.411, 13.652], [8.081, 8.376, 6.858], [1.217, 0.791, 8.195], [8.433, 5.15, 11.873], [1.856, 8.238, 7.376], [6.002, 8.025, 13.643], [0.57, 10.428, 9.358], [8.982, 2.022, 6.577], [10.392, 9.069, 8.828], [5.802, 4.51, 11.785], [5.375, 8.549, 9.883], [6.452, 6.49, 13.158], [2.26, 1.358, 7.092], [3.602, 4.779, 7.361], [3.718, 9.927, 8.586], [7.31, 10.322, 12.456], [2.317, 4.683, 5.17], [7.452, 2.589, 10.488], [4.348, 0.996, 12.454], [7.567, 8.204, 8.417], [1.594, 2.268, 5.944], [10.159, 4.002, 5.332], [4.715, 6.122, 5.44], [6.066, 3.047, 6.246], [6.6, 8.352, 15.092], [3.952, 10.294, 11.344], [0.318, 7.854, 7.851], [0.245, 6.421, 8.625], [0.591, 5.473, 12.027], [8.157, 9.908, 6.317], [2.535, 7.772, 15.342], [4.162, 3.597, 8.304], [8.521, 0.161, 13.443], [1.984, 5.488, 12.921], [7.372, 3.883, 5.722], [3.384, 2.216, 7.905], [7.768, 0.681, 8.458], [3.17, 9.232, 7.209], [5.41, 7.195, 6.45], [4.023, 4.158, 9.793], [6.826, 6.516, 10.375], [2.769, 8.275, 13.805], [5.585, 6.609, 7.965], [2.811, 0.039, 6.316], [2.366, 7.065, 12.732], [9.612, 7.793, 6.731], [8.996, 4.578, 7.606], [4.389, 8.449, 6.518], [5.712, 3.369, 7.818], [1.836, 5.14, 14.486], [4.279, 10.368, 23.402], [1.591, 6.806, 18.18], [5.752, 10.369, 22.017], [3.247, 10.291, 19.688], [2.987, 8.626, 23.774], [8.272, 6.867, 21.822], [9.808, 10.494, 18.373], [7.039, 8.591, 20.27], [8.793, 3.097, 16.356], [8.275, 3.368, 21.823], [9.488, 8.355, 19.648], [4.28, 3.368, 23.404], [6.864, 5.121, 22.308], [4.149, 8.468, 19.196], [0.626, 4.881, 18.495], [5.747, 6.87, 22.014], [0.18, 1.618, 23.825], [0.18, 8.62, 23.827], [5.882, 1.395, 17.839], [9.543, 5.372, 19.661], [8.392, 3.561, 19.676], [8.084, 4.081, 14.886], [9.94, 3.124, 18.43], [3.026, 10.369, 21.816], [5.427, 8.617, 23.83], [1.769, 8.617, 20.23], [9.532, 3.368, 23.405], [4.283, 5.339, 19.474], [1.613, 5.123, 22.302], [2.036, 1.648, 20.074], [10.124, 1.786, 15.642], [10.294, 5.224, 16.661], [1.617, 1.62, 22.301], [0.496, 6.872, 22.012], [7.152, 6.752, 17.996], [6.867, 1.618, 22.31], [4.552, 0.561, 16.831], [4.534, 1.354, 19.597], [8.211, 10.177, 19.596], [8.106, 6.914, 19.717], [5.752, 3.37, 22.017], [7.008, 5.089, 20.194], [1.616, 8.621, 22.3], [0.501, 10.37, 22.011], [0.178, 5.12, 23.827], [5.425, 5.12, 23.83], [10.266, 8.239, 16.691], [3.4, 3.224, 19.583], [9.529, 6.869, 23.404], [8.278, 10.362, 21.824], [1.838, 5.044, 20.197], [5.11, 5.648, 16.442], [7.528, 1.667, 19.966], [0.523, 8.794, 18.433], [3.024, 3.371, 21.82], [9.534, 10.366, 23.403], [8.238, 5.121, 23.778], [8.24, 1.621, 23.779], [0.728, 6.757, 15.66], [2.984, 5.125, 23.773], [2.224, 3.628, 17.958], [7.501, 3.927, 17.916], [6.865, 8.619, 22.307], [3.02, 6.878, 21.818], [0.499, 3.371, 22.012], [2.988, 1.622, 23.773], [4.276, 6.871, 23.402], [5.428, 1.618, 23.83], [3.008, 6.898, 19.718], [2.113, 10.002, 18.071], [8.238, 8.618, 23.78], [5.84, 5.15, 18.158], [7.337, 1.745, 16.422], [4.415, 2.35, 11.549], [1.039, 1.52, 17.579], [0.831, 1.228, 13.342], [3.692, 3.861, 15.801], [5.974, 0.75, 12.839], [4.685, 8.643, 16.719], [1.705, 9.404, 13.424], [6.807, 8.795, 12.474], [9.976, 7.1, 14.271], [6.955, 10.148, 18.093], [7.884, 6.315, 15.588], [7.67, 2.764, 12.931], [10.449, 8.218, 12.265], [8.514, 10.139, 15.946], [4.88, 3.278, 18.027]]}, "structure_after_r2SCAN": {"cell_angstrom": [10.5, 10.5, 29.0], "elements": "O Si Si Si O O O Si O O O Si Si O Si O Si Si Si O Si O O Si O O O Si Si O O O O O Si O O Si O O Si O O O O Si O O Si O O O O Si O Si O O O Si Si O O Si O O O O O O O O Hf O O Hf O O O O Hf O O Hf Hf O Hf O O O Hf O Hf O O O O O Hf O Hf O O O Hf O O Hf O O Hf Hf O O Hf O O O O Hf Hf O O O O Hf O Hf O O Hf O O O Hf O O O Hf O Hf O O Hf O O Sr Sr Sr O Sr O O O O Sr Sr Sr Sr O", "tags": "1110001111100100011011100101100111000101100000110010101100000111001000012121221112122112221111122121211122121111212222112211112222121122222211211111111111111111", "positions_angstrom": [[3.305, 4.335, 12.278], [4.466, 3.748, 11.335], [6.354, 7.42, 9.169], [1.159, 3.825, 5.958], [6.919, 7.622, 5.974], [6.469, 1.469, 6.196], [10.244, 4.164, 9.884], [10.033, 4.229, 11.498], [7.76, -0.055, 10.896], [10.117, 2.848, 12.243], [5.61, 0.697, 9.634], [8.874, 3.632, 6.284], [10.361, 4.846, 8.459], [3.471, 1.239, 13.674], [3.841, 4.795, 5.762], [1.033, 4.197, 7.545], [7.846, 0.888, 6.873], [7.17, 1.112, 9.893], [4.675, 9.942, 9.911], [4.77, 3.497, 5.363], [7.028, 5.547, 11.661], [0.694, 0.048, 10.877], [4.549, 8.082, 13.72], [8.081, 8.376, 6.858], [1.217, 0.791, 8.195], [8.561, 4.996, 11.791], [1.856, 8.238, 7.376], [6.141, 7.756, 13.593], [0.6, 10.409, 9.361], [8.982, 2.022, 6.577], [10.392, 9.069, 8.828], [5.915, 4.38, 11.664], [5.37, 8.474, 9.883], [6.624, 6.263, 13.077], [2.26, 1.358, 7.092], [3.602, 4.779, 7.361], [3.718, 9.927, 8.586], [7.359, 10.092, 12.422], [2.317, 4.683, 5.17], [7.488, 2.53, 10.437], [4.453, 0.859, 12.489], [7.567, 8.204, 8.417], [1.594, 2.268, 5.944], [10.159, 4.002, 5.332], [4.715, 6.122, 5.44], [6.066, 3.047, 6.246], [6.834, 7.998, 15.009], [3.993, 10.198, 11.372], [0.318, 7.854, 7.851], [0.245, 6.421, 8.625], [0.749, 5.238, 11.956], [8.157, 9.908, 6.317], [2.622, 7.386, 15.35], [4.162, 3.597, 8.304], [8.635, -0.18, 13.35], [2.1, 5.222, 12.899], [7.372, 3.883, 5.722], [3.384, 2.216, 7.905], [7.768, 0.681, 8.458], [3.17, 9.232, 7.209], [5.41, 7.195, 6.45], [4.022, 4.052, 9.816], [6.923, 6.427, 10.308], [2.901, 7.974, 13.864], [5.585, 6.609, 7.965], [2.811, 0.039, 6.316], [2.502, 6.796, 12.749], [9.612, 7.793, 6.731], [8.996, 4.578, 7.606], [4.389, 8.449, 6.518], [5.712, 3.369, 7.818], [1.926, 4.748, 14.422], [4.341, 9.701, 23.216], [1.642, 6.178, 17.968], [5.814, 9.702, 21.831], [3.315, 9.654, 19.516], [3.049, 7.959, 23.588], [8.334, 6.2, 21.637], [9.87, 9.895, 18.254], [7.076, 7.933, 20.076], [8.848, 2.593, 16.228], [8.337, 2.701, 21.638], [9.527, 7.72, 19.509], [4.342, 2.702, 23.219], [6.926, 4.454, 22.123], [4.206, 7.816, 19.058], [0.671, 4.248, 18.318], [5.809, 6.203, 21.829], [0.242, 0.951, 23.639], [0.242, 7.953, 23.642], [5.954, 0.769, 17.642], [9.591, 4.727, 19.477], [8.433, 2.923, 19.505], [8.118, 3.673, 14.822], [9.978, 2.501, 18.235], [3.088, 9.702, 21.63], [5.489, 7.95, 23.644], [1.82, 7.946, 20.049], [9.593, 2.701, 23.219], [4.336, 4.686, 19.305], [1.675, 4.456, 22.117], [2.097, 1.005, 19.889], [10.212, 1.33, 15.478], [10.346, 4.656, 16.496], [1.679, 0.954, 22.116], [0.558, 6.205, 21.826], [7.195, 6.116, 17.812], [6.929, 0.952, 22.124], [4.644, -0.115, 16.661], [4.595, 0.713, 19.396], [8.248, 9.531, 19.432], [8.154, 6.266, 19.545], [5.813, 2.703, 21.832], [7.055, 4.443, 20.01], [1.678, 7.954, 22.114], [0.562, 9.703, 21.825], [0.24, 4.453, 23.642], [5.487, 4.453, 23.645], [10.236, 7.636, 16.617], [3.452, 2.58, 19.393], [9.591, 6.202, 23.219], [8.34, 9.696, 21.638], [1.889, 4.399, 20.001], [5.054, 5.097, 16.315], [7.562, 1.017, 19.782], [0.559, 8.201, 18.325], [3.086, 2.704, 21.635], [9.596, 9.7, 23.218], [8.3, 4.454, 23.592], [8.302, 0.954, 23.594], [0.882, 6.248, 15.643], [3.046, 4.458, 23.588], [2.268, 2.99, 17.775], [7.534, 3.296, 17.763], [6.927, 7.952, 22.122], [3.082, 6.211, 21.633], [0.561, 2.704, 21.826], [3.05, 0.955, 23.587], [4.338, 6.204, 23.217], [5.49, 0.952, 23.645], [3.058, 6.246, 19.537], [2.154, 9.386, 17.93], [8.3, 7.951, 23.595], [5.865, 4.515, 17.962], [7.42, 1.195, 16.239], [4.615, 2.198, 11.577], [1.099, 0.896, 17.414], [0.909, 0.984, 13.288], [3.725, 3.203, 15.577], [6.052, 0.534, 12.884], [4.952, 7.972, 16.686], [1.899, 9.152, 13.458], [6.8, 8.591, 12.378], [10.22, 6.688, 14.179], [7.034, 9.516, 17.891], [8.114, 5.923, 15.479], [7.779, 2.505, 12.836], [10.669, 7.939, 12.283], [8.647, 9.642, 15.821], [4.93, 2.642, 17.812]]}, "run_times": ["melt and quench of 2 cells with the learned potential PET-MAD, 64 runs (160 atoms): 2,060 to 5,392 s each on 4 vCPUs (AMD EPYC, Intel Xeon).", "r²SCAN relaxation, 127 runs (160 atoms): 83 to 706 s each on 16 vCPUs (AMD EPYC, Intel Xeon).", "HSE06 single point, 4 runs (160 atoms): 406 to 810 s each on 16 vCPUs (AMD EPYC, Intel Xeon)."]}